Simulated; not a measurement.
{"formula": "HgGaAlSe4", "space_group": "I-4", "property": "Bader charges", "method": {"name": "r²SCAN+rVV10, with Bader's analysis of the density", "program": "our DFT code", "known_error": "In our tests on over 100 crystals, our DFT code's and VASP's mean charges of an element differed by 0.01 e in the median, and by about 0.3 e at most, in perchlorates, where our DFT code's match a calculation with all the electrons."}, "notes": ["A Bader charge is not an oxidation state: in a salt it's usually smaller, and in an alloy it also counts how the atoms share the space.", "Our own script averages the atoms' charges, and gives any maximum of the density on a bond between two like atoms of a non-metal or metalloid to those atoms.", "The values leave out spin–orbit coupling.", "The remaining notes are on the crystal's structure and ground state.", "The gap in r²SCAN+rVV10 is typically 20 to 30% too narrow, by our tests.", "With spin–orbit coupling a gap in r²SCAN+rVV10 is usually too narrow, so it needn't be nearer the real one than the gap without."], "values": {"mean_charges_e": {"Hg": 0.43, "Ga": 1.08, "Al": 2.21, "Se": -0.93}, "mean_basin_volumes_Å3": {"Hg": 25.7, "Ga": 14.5, "Al": 6.4, "Se": 33.1}}, "structure": {"cell": {"a": 5.752, "c": 10.81}, "sites": [["Hg", "2a", 0, 0, 0], ["Ga", "2c", 0, 0.5, 0.25], ["Al", "2b", 0, 0, 0.5], ["Se", "8g", 0.2229, 0.2371, 0.6386]], "relaxed_in": "r²SCAN+rVV10", "starting_structure": "a calculated one from the Open Quantum Materials Database"}, "ground_state": {"method": "r²SCAN+rVV10", "program": "our DFT code", "energy_above_hull_meV_per_atom": 3, "magnetic_order": "none"}, "run_times": {"this_property": ["Our DFT code, r²SCAN+rVV10 single point with Bader charges (7 atoms, 245 k-points): 19 s on 4 vCPUs (Intel Xeon)."]}}